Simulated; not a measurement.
{"formula": "Na2PbPuS4", "space_group": "P2/m", "property": "Bader charges", "method": {"name": "r²SCAN, with Bader's analysis of the density", "program": "our DFT code", "known_error": "In our tests on over 100 crystals, our DFT code's and VASP's mean charges of an element differed by 0.01 e in the median, and by about 0.3 e at most, in perchlorates, where our DFT code's match a calculation with all the electrons."}, "notes": ["Sites are numbered by element in the order of the structure's list, and are given only where an element's atoms differ by 0.05 e or more.", "A Bader charge is not an oxidation state: in a salt it's usually smaller, and in an alloy it also counts how the atoms share the space.", "Our own script averages the atoms' charges, and gives any maximum of the density on a bond between two like atoms of a non-metal or metalloid to those atoms.", "The values leave out spin–orbit coupling.", "The remaining notes are on the crystal's structure and ground state.", "A partly filled 5f shell has several states in r²SCAN, and a calculation can end in one that is up to 0.1 eV per atom above the lowest, with another gap and another ranking of the magnetic orders.", "r²SCAN puts the filled 5f levels of plutonium too high and the empty ones too low, so the real gap may be much wider than r²SCAN's.", "r²SCAN can choose the wrong magnetic order, or give one to a crystal that really has none."], "caution": "The crystal's structure or ground state is in some doubt; see the notes after the results.", "values": {"mean_charges_e": {"Na": 0.87, "Pb": 1.06, "Pu": 1.96, "S": -1.19}, "charges_of_unlike_sites_e": {"S1": -1.16, "S2": -1.22}, "mean_basin_volumes_Å3": {"Na": 9.8, "Pb": 24.0, "Pu": 19.2, "S": 32.7}}, "structure": {"cell": {"a": 6.971, "b": 4.098, "c": 7.187, "beta": 109.56}, "sites": [["Na", "1a", 0, 0, 0], ["Na", "1f", 0, 0.5, 0.5], ["Pb", "1e", 0.5, 0.5, 0], ["Pu", "1g", 0.5, 0, 0.5], ["S", "2m", 0.266, 0, 0.7272], ["S", "2n", 0.2714, 0.5, 0.2752]], "relaxed_in": "r²SCAN", "starting_structure": "a calculated one from the Alexandria database"}, "ground_state": {"method": "r²SCAN", "program": "our DFT code", "energy_above_hull_meV_per_atom": 20, "magnetic_order": "antiferromagnetic"}, "notes_on_the_results": {"notes": ["The remaining notes are on the crystal's structure and ground state.", "The ground state's moments on plutonium are the spins alone, without the orbital moments that spin–orbit coupling brings. The real moments on plutonium, and their order, may be quite different, or they may vanish."]}, "run_times": {"this_property": ["Our DFT code, r²SCAN single point with Bader charges (16 atoms, 120 k-points, spin-polarised): 36 s on 16 vCPUs (Intel Xeon)."]}}